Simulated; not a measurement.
{"material": "amorphous Sb₃₃Ge₁₃Te₅₄", "family": "selector and phase-change alloys", "design": {"base": "Te", "second": "Ge", "second_percent": 13, "third": "Sb", "third_percent": 33, "fourth": null, "fourth_percent": 0}, "nominal_atomic_percent": {"Ge": 13.0, "Sb": 33.0, "Te": 54.0}, "method": "One cell of this glass, which learned potentials quenched from the melt and DFT then relaxed. One cell's values scatter about the glass's. The melts were cooled under a load, which was chosen to bring six trial glasses near their measured densities. So fast a quench leaves more disorder than a real glass has, and the composition may really crystallise or unmix. VASP then calculated the cells in r²SCAN+rVV10 at one k-point, without spin. A cell counts as relaxed if no force is over 0.15 eV/Å. A learned potential proposes how the ions follow a strain or a field, and directions in which it slides are pinned. That can leave one cell's modulus a fifth too high. The moduli are Voigt's averages, an upper bound. Neighbours are counted within 0.4 Å of the sum of their covalent radii but not across four-membered rings, and their means are over the atoms. The mean bond length averages each kind of bond's median. The formation energy is from the elements' crystals and molecules, whose runs had their own cutoff and k-meshes, with no correction. The electrons' responses are plain r²SCAN's. The spectrum is of independent electrons on a finer mesh, with the empty bands raised by HSE06's shift. Tauc's line is fitted where α is 100,000 to 400,000 per cm. The index is at 1550 nm, from that spectrum alone. The index leaves out the defects' absorption, below the Tauc gap or under 0.25 eV in r²SCAN. A nearly gapless cell's index can be a fifth from the others'.", "check_against_measurements": {"summary": "Against measurements on chalcogenide films and glasses, this method's mean error, and its root-mean-square error in a change, were: density 3% low and 4% (32 cases, and 1 with no value); Young's modulus 14% low and 20% (32 cases); index 7% high and 11% (18 cases); dielectric constant κ 4% high and 24% (8 cases, and 2 with no value); Tauc gap 22% low and 29% (27 cases). Over amorphous materials of all sorts, they were 1% high and 2% for 50 bond lengths, and 1% high and 13% for 53 coordination numbers. Between like materials the Tauc gap did no better than predicting no change. There were too few cases to judge dielectric constant κ. No formation energy or thermal conductivity was compared.", "properties": {"density": {"bar": "met", "least_change_taken_as_resolved": "10%"}, "Young's modulus": {"bar": "missed, with an error in a change of 20%, against a bar of 13% and 44% for predicting no change", "least_change_taken_as_resolved": "22%"}, "refractive index": {"bar": "missed, with an error in a change of 11%, against a bar of 3.5% and 22% for predicting no change", "least_change_taken_as_resolved": "13%"}, "mean bond length": {"bar": "missed, with an error in a change of 2.7% among films, against a bar of 2% and 22% for predicting no change", "least_change_taken_as_resolved": "4%"}, "mean coordination number": {"bar": "missed, with an error in a change of 13% (15% among films), against a bar of 10% and 69% for predicting no change", "least_change_taken_as_resolved": "17%"}}, "failed": {"Tauc gap, between like materials": "an error in a change of 29%, against a bar of 9% and 24% for predicting no change"}}, "atoms_in_the_cell": {"Ge": 13, "Sb": 32, "Te": 53}, "density_g_per_cm3": 5.812, "youngs_modulus_gpa": 24.54, "mean_coordination": 2.816, "mean_bond_length_angstrom": 2.873, "formation_energy_ev_per_atom": 0.019, "refractive_index": 5.116, "tauc_gap_ev": 0.711, "bulk_modulus_gpa": 19.628, "shear_modulus_gpa": 9.499, "electronic_dielectric_constant": 20.136, "hse06_gap_between_levels_at_gamma_ev": 0.891, "failures": [], "structure_from_the_learned_potential": {"cubic_cell_side_angstrom": 14.743, "positions_angstrom": {"Ge": [[11.398, 8.134, 7.028], [8.33, 5.555, 13.795], [3.846, 9.105, 1.247], [1.175, 3.776, 13.791], [1.482, 6.449, 14.554], [12.58, 12.829, 11.961], [13.854, 9.019, 3.634], [6.27, 12.86, 4.66], [14.73, 9.688, 11.485], [0.32, 11.669, 0.309], [0.991, 0.035, 13.196], [2.133, 2.749, 10.344], [0.143, 3.734, 2.884]], "Sb": [[9.329, 3.219, 10.725], [4.202, 2.621, 2.953], [4.673, 11.463, 0.241], [10.657, 12.993, 2.856], [3.74, 8.848, 11.772], [5.789, 1.278, 9.392], [10.769, 3.964, 7.153], [2.166, 11.263, 3.776], [5.544, 10.055, 8.654], [3.053, 7.068, 5.454], [13.613, 12.086, 8.198], [8.308, 9.264, 0.238], [8.698, 2.85, 2.316], [10.009, 14.088, 9.086], [4.274, 7.492, 8.196], [5.689, 5.932, 2.228], [12.423, 0.963, 2.047], [14.648, 4.805, 9.323], [11.771, 5.346, 1.872], [3.441, 13.003, 7.542], [9.614, 10.53, 4.005], [13.73, 7.559, 8.401], [13.827, 1.96, 6.386], [6.79, 13.126, 12.396], [4.547, 1.607, 13.363], [9.598, 14.712, 4.995], [7.889, 7.109, 9.954], [13.441, 3.332, 0.705], [7.904, 8.108, 5.849], [8.298, 13.538, 1.254], [2.973, 2.606, 6.46], [12.905, 5.764, 12.201]], "Te": [[10.352, 5.67, 9.49], [9.188, 9.35, 8.086], [4.596, 7.288, 14.283], [3.518, 0.218, 10.789], [10.848, 0.288, 11.551], [8.709, 2.157, 7.842], [4.341, 3.76, 8.623], [13.553, 5.686, 4.073], [12.551, 2.84, 9.181], [14.597, 2.186, 11.998], [0.06, 13.307, 10.469], [4.949, 8.472, 3.626], [5.929, 3.186, 0.757], [12.389, 14.194, 6.566], [0.919, 4.817, 6.675], [7.208, 0.723, 3.511], [7.328, 13.086, 9.642], [2.698, 9.981, 9.105], [1.206, 1.01, 8.051], [13.344, 6.958, 14.736], [2.476, 4.889, 2.616], [0.566, 1.387, 3.96], [6.935, 4.679, 11.291], [9.136, 11.983, 13.561], [3.558, 4.081, 12.404], [5.918, 4.249, 4.592], [10.674, 4.157, 13.316], [10.241, 6.672, 5.136], [12.196, 10.222, 5.607], [9.458, 7.788, 12.823], [3.358, 13.261, 1.906], [2.681, 11.217, 12.857], [1.344, 13.179, 5.692], [8.346, 6.714, 1.963], [6.429, 9.817, 11.424], [10.786, 9.476, 1.554], [8.373, 12.432, 6.309], [6.984, 11.18, 2.602], [1.289, 8.827, 1.325], [10.023, 1.194, 0.378], [6.82, 5.992, 7.437], [1.1, 7.168, 11.925], [7.376, 1.232, 12.523], [5.153, 0.404, 6.678], [13.159, 10.404, 13.542], [11.271, 11.47, 9.718], [14.113, 11.746, 2.935], [1.935, 1.634, 0.494], [11.053, 2.72, 4.088], [12.38, 8.309, 10.759], [13.481, 13.994, 14.459], [1.017, 9.038, 5.682], [4.6, 11.06, 5.81]]}}, "structure_relaxed_by_dft": {"cubic_cell_side_angstrom": 14.911, "positions_angstrom": {"Ge": [[11.605, 8.587, 7.104], [8.366, 5.485, 13.83], [3.843, 9.127, 1.403], [1.136, 3.828, 13.81], [1.27, 6.496, 14.826], [12.578, 12.809, 12.234], [14.015, 9.208, 3.697], [6.177, 12.961, 4.609], [14.794, 9.736, 11.688], [0.309, 12.097, 0.232], [0.85, 0.079, 13.204], [2.182, 2.809, 10.363], [0.258, 3.726, 2.86]], "Sb": [[9.339, 2.923, 11.003], [4.329, 2.64, 2.941], [4.7, 11.469, 0.335], [10.702, 13.12, 2.833], [3.811, 8.803, 12.071], [5.939, 1.149, 9.69], [10.345, 4.179, 7.308], [2.203, 11.467, 3.815], [5.557, 10.232, 8.854], [3.007, 7.217, 5.539], [13.791, 12.34, 8.369], [8.411, 9.217, 0.339], [8.823, 2.789, 2.359], [10.163, 14.266, 9.066], [4.231, 7.646, 8.3], [5.835, 5.995, 2.272], [12.614, 0.997, 2.227], [14.731, 5.303, 9.048], [11.968, 5.188, 1.839], [3.444, 13.094, 7.664], [9.71, 10.708, 4.052], [13.846, 8.132, 8.624], [14.053, 2.132, 6.39], [6.871, 12.735, 12.513], [4.532, 1.801, 13.506], [9.64, 14.846, 5.014], [7.912, 7.106, 9.871], [13.694, 3.211, 0.704], [8.177, 8.074, 5.811], [8.393, 13.589, 1.164], [3.184, 2.472, 6.593], [13.068, 5.669, 12.378]], "Te": [[10.381, 5.801, 9.62], [9.303, 9.532, 8.017], [4.749, 7.42, 14.538], [3.41, 0.357, 10.97], [11.246, 0.518, 11.314], [8.662, 1.964, 8.137], [4.525, 3.692, 8.711], [13.844, 5.733, 3.945], [12.661, 3.332, 8.968], [14.758, 2.24, 11.925], [0.079, 13.149, 10.835], [5.029, 8.518, 3.735], [6.085, 3.283, 0.728], [12.522, 14.557, 6.865], [1.063, 4.845, 6.598], [7.294, 0.667, 3.485], [7.38, 13.225, 9.789], [2.743, 9.966, 9.295], [1.178, 1.036, 8.136], [13.369, 6.973, 14.876], [2.597, 4.887, 2.725], [0.555, 1.352, 3.946], [7.007, 4.86, 11.398], [9.374, 12.034, 13.701], [3.528, 4.246, 12.498], [6.067, 4.249, 4.561], [10.797, 4.181, 13.444], [10.708, 6.858, 5.324], [12.374, 10.624, 5.607], [9.5, 7.785, 13.057], [3.444, 13.379, 1.958], [2.71, 11.206, 13.13], [1.406, 13.398, 5.763], [8.487, 6.864, 2.12], [6.562, 9.978, 11.694], [10.906, 9.639, 1.604], [8.314, 12.655, 6.264], [7.061, 11.258, 2.602], [1.28, 8.864, 1.432], [10.218, 1.135, 0.454], [6.966, 5.984, 7.378], [1.185, 7.275, 12.186], [7.454, 1.315, 12.53], [5.207, 0.285, 6.843], [13.404, 10.527, 13.854], [11.456, 11.545, 9.746], [14.339, 11.901, 2.875], [2.044, 1.67, 0.343], [11.189, 2.805, 4.136], [12.409, 8.293, 11.086], [13.532, 14.282, 14.58], [0.945, 9.175, 5.795], [4.607, 11.12, 5.961]]}}, "run_times": ["melt and quench on a learned NEP in LAMMPS, and an anneal on PET-MAD-S 1.6, 6 runs (98 to 102 atoms): 1,151 to 1,814 s each on 4 vCPUs (AMD EPYC).", "r²SCAN+rVV10 relaxation in VASP, 6 runs (98 to 102 atoms): 567 to 1,779 s each on 16 vCPUs (AMD EPYC).", "r²SCAN response to a field in VASP (98 atoms): 1,679 s on 16 vCPUs (Intel Xeon).", "r²SCAN+rVV10 force constants in VASP (98 atoms): 717 s on 16 vCPUs (AMD EPYC).", "r²SCAN+rVV10 elastic constants in VASP, 6 runs (98 to 102 atoms): 760 to 1,480 s each on 16 vCPUs (AMD EPYC, Intel Xeon).", "HSE06 levels in VASP, 4 runs (98 to 102 atoms): 159 to 310 s each on 16 vCPUs (AMD EPYC).", "r²SCAN optical spectrum in VASP, 4 runs (98 to 102 atoms): 384 to 1,042 s each on 16 vCPUs (AMD EPYC, Intel Xeon).", "r²SCAN response to a field in VASP, with no result, 3 runs: 77 to 12,825 s each on 16 vCPUs (AMD EPYC)."]}